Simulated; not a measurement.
{"formula": "Na3Tl3FeO8", "space_group": "C2/m", "property": "orbital make-up of the electronic states", "method": {"name": "r²SCAN, with Löwdin's projections of the states", "program": "our DFT code", "known_error": "In our tests on 61 crystals, our DFT code and VASP agreed within 0.05 eV on a centre and 1 point on a share nine times in ten, but another choice of orbitals often changes a share by 10 to 60% of itself, and typically moves a centre by 0.1 eV, or by 0.3 for an early metal's d and 0.7 for a metal's p."}, "notes": ["Our DFT code projects the states on free atoms' orbitals, made orthogonal by Löwdin's method, and our own script averages over energy, so counts and shares are approximate.", "A shell's centre is the mean energy of the middle 80% of its filled states, over all its element's atoms, and its marks are the means around their 10% and 90% points. Its count includes its share of the bonds, so a formally empty shell has one too.", "What a shell has below the lowest energy that is counted, as in the 2s bands of N, O and F, is left out, so its count can be short.", "Energies are from the valence-band top, and states are counted down to −12 eV, or −17 for Tl 6s. A shell may have gaps between its marks, so its centre is a mean and needn't be a level. Weight in a distant band can pull a mark far out, and the centre too.", "The shares of the highest filled and the lowest empty state are means over any states that are degenerate with them. Those within 0.3 eV can differ, since a flatter band nearby can outweigh that state.", "The rest of the states lies in shells that aren't named, such as most elements' outer s, or in no orbital, as between the atoms. Most metals' empty p shells aren't projected on, so their neighbours' counts and shares take in part of that weight.", "These states are calculated without spin–orbit coupling, which would split Tl 6p.", "The remaining notes are on the crystal's structure and ground state.", "r²SCAN can choose the wrong magnetic order, or give one to a crystal that really has none."], "caution": "The crystal's structure or ground state is in some doubt; see the notes after the results.", "structure": {"cell": {"a": 11.532, "b": 6.506, "c": 6.606, "beta": 124.2}, "sites": [["Na", "2a", 0, 0, 0], ["Na", "4e", 0.25, 0.25, 0], ["Tl", "2d", 0, 0.5, 0.5], ["Tl", "4f", 0.25, 0.25, 0.5], ["Fe", "2c", 0, 0, 0.5], ["O", "4i", 0.2352, 0, 0.7102], ["O", "4i", 0.2646, 0, 0.2743], ["O", "8j", 0.0008, 0.2041, 0.3024]], "relaxed_in": "r²SCAN", "starting_structure": "a calculated one from the Alexandria database"}, "values": {"filled_shells": {"Tl 6s": {"electrons_per_atom": 0.8, "centre_eV": -5.7, "lower_mark_eV": -6.4, "upper_mark_eV": -4.2}, "Tl 6p": {"electrons_per_atom": 0.7, "centre_eV": -3.46, "lower_mark_eV": -6.0, "upper_mark_eV": -1.8}, "Fe 3d": {"electrons_per_atom": 5.7, "centre_eV": -4.32, "lower_mark_eV": -5.9, "upper_mark_eV": -1.6}, "O 2p": {"electrons_per_atom": 5.0, "centre_eV": -2.51, "lower_mark_eV": -5.3, "upper_mark_eV": -0.9}}, "shares_within_0.3_eV_of_the_valence_band_top_percent": {"O 2p": 71, "Fe 3d": 24, "Tl 6p": 2, "the rest": 3}, "shares_within_0.3_eV_of_the_conduction_band_bottom_percent": {"O 2p": 30, "Fe 3d": 30, "Tl 6s": 20, "Tl 6p": 1, "the rest": 20}, "shares_of_the_highest_filled_state_percent": {"O 2p": 74, "Fe 3d": 23, "the rest": 3}, "shares_of_the_lowest_empty_state_percent": {"O 2p": 28, "Tl 6s": 22, "Fe 3d": 18, "the rest": 32}}, "ground_state": {"method": "r²SCAN", "program": "our DFT code", "energy_above_hull_meV_per_atom": 47, "magnetic_order": "antiferromagnetic", "kind_of_order_is_decided_in_this_method": false}, "notes_on_the_results": {"notes": ["The remaining notes are on the crystal's structure and ground state.", "The magnetic order is undecided, since the lowest states are too close to rank with confidence.", "The gap depends on the order: in r²SCAN and on the same k-points, another state, with a net moment of 4.0 μB per formula unit, has a gap that is 0.10 eV narrower.", "Without a U, the gap in r²SCAN of a compound with moments on an open d shell can be several times too narrow."]}, "run_times": {"this_property": ["Our DFT code, r²SCAN single point with density of states (30 atoms, 6×6×6 k-mesh, 11×11×11 k-mesh for the density of states, spin-polarised): 5.7 min on 16 vCPUs (Intel Xeon)."]}}